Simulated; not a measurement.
{"material": "amorphous Zn₅₉In₄₁ oxide", "nominal_atomic_percent": {"In": 18.59, "O": 54.65, "Zn": 26.76}, "how_its_cells_were_made": "The learned potential PET-MAD-S 1.6 cooled 6 melts of about 97 atoms (starting temperature 2800 to 3500 K) at 64 to 190 K/ps, with its pressure corrected to DFT's, to 45% of their starting temperature, and then to 300 K in a few ps. VASP, in r²SCAN+rVV10 without spin, then relaxed each glass's atoms and volume at 0 K. Springs kept the hot anions from pairing. So fast a quench leaves more disorder than a real glass has, and the composition may really crystallise or unmix.", "cell": "Number 2 of 6. One cell's values scatter about the glass's.", "atoms_in_the_cell": {"In": 18, "O": 53, "Zn": 26}, "structure": {"method": "A learned potential's quench, last relaxed in r²SCAN+rVV10 by our DFT code.", "cubic_cell_side_angstrom": 10.709, "positions_angstrom": {"In": [[9.31, 9.83, 3.44], [5.63, 2.11, 0.73], [2.49, 6.69, 1.06], [7.75, 7.86, 9.53], [4.2, 0.55, 6.45], [3.7, 9.7, 1.08], [4.91, 6.22, 6.89], [10.67, 5.5, 10.09], [0.12, 2.68, 8.02], [5.42, 3.55, 5.24], [0.39, 8.79, 0.25], [7.86, 6.36, 4.58], [7.14, 8.92, 6.39], [4.85, 3.03, 8.49], [1.1, 1.03, 1.01], [7.96, 5.24, 7.54], [0.04, 4.28, 2.29], [2.05, 9.61, 3.78]], "O": [[4.17, 3.24, 1.81], [7.12, 2.27, 5.24], [9.67, 8.96, 9.41], [3.15, 2.17, 7.5], [4.14, 7.83, 0.09], [9.56, 2.57, 3.16], [0.67, 2.86, 5.89], [5.5, 0.01, 0.33], [7.64, 0.19, 2.77], [2.55, 10.33, 5.69], [1.9, 8.52, 1.93], [10.27, 10.38, 1.53], [5.96, 1.36, 7.7], [2.97, 7.88, 4.67], [1.33, 2.51, 2.51], [2.82, 0.35, 2.4], [7.17, 9.54, 8.41], [0.45, 8.64, 6.7], [8.25, 1.16, 10.53], [3.27, 7.23, 7.58], [0.74, 4.72, 8.22], [9.46, 4.05, 0.39], [8.74, 3.34, 8.07], [3.95, 2.16, 4.85], [1.01, 5.17, 3.97], [9.13, 6.32, 8.95], [8.46, 10.23, 5.45], [5.16, 8.95, 2.52], [2.01, 10.19, 10.46], [8.76, 4.72, 5.6], [8.86, 5.33, 2.82], [5.96, 4.36, 7.1], [6.22, 5.64, 1.05], [1.61, 7.2, 9.8], [0.26, 10.63, 4.36], [1.05, 2.01, 9.81], [6.35, 6.52, 8.58], [3.84, 6.17, 2.55], [1.54, 4.8, 0.75], [3.88, 2.04, 10.17], [3.87, 10.14, 8.37], [3.65, 4.9, 5.65], [7.39, 8.12, 0.8], [10.42, 6.93, 0.95], [6.4, 4.83, 3.96], [9.65, 0.92, 7.58], [8.39, 8.02, 3.49], [6.36, 3.5, 9.94], [5.59, 10.06, 5.39], [5.98, 7.31, 5.45], [3.81, 4.79, 9.35], [7.09, 2.84, 2.0], [8.41, 7.24, 6.57]], "Zn": [[3.22, 8.45, 9.15], [8.78, 7.1, 1.84], [8.63, 1.55, 1.69], [2.34, 5.75, 8.48], [4.82, 8.48, 4.35], [0.33, 1.86, 4.19], [5.14, 4.75, 2.48], [8.01, 3.46, 3.9], [10.31, 10.3, 6.3], [5.51, 7.34, 1.51], [2.9, 3.57, 0.15], [8.92, 10.71, 9.18], [2.33, 8.53, 6.45], [7.84, 1.84, 7.04], [10.61, 4.62, 5.38], [5.67, 10.61, 9.07], [5.56, 5.41, 9.99], [6.89, 0.52, 4.51], [3.21, 2.15, 3.06], [8.26, 2.96, 9.9], [2.57, 3.26, 5.98], [7.79, 4.56, 1.34], [10.02, 7.67, 7.76], [6.74, 9.78, 1.55], [2.63, 0.9, 9.11], [2.75, 6.0, 4.19]]}}, "density": {"method": "The volume that VASP's r²SCAN+rVV10 gave after the learned potential's quench.", "known_error": "It was 4% from the measured density (root mean square) in 45 oxide glasses and dense films.", "g_per_cm3": 6.24}, "thermal_conductivity": {"method": "Calculated by the harmonic theory of Allen and Feldman, in r²SCAN+rVV10 without spin, by our plane-wave PAW DFT code. That relaxed the cell's atoms again at its volume, to 0.003 eV/Å, and found its force constants by perturbation theory, at 500 eV and Γ. They were interpolated to 4×4×4 wavevectors, with the long-ranged forces of the Born charges. A mode's diffusivity sums its couplings to the others by the heat flux, and we gave that sum's delta function a Gaussian's standard deviation of 0.98 meV, which is four spacings of the lower half of the modes. The modes have Bose–Einstein statistics, and the structure is frozen at every temperature. Anharmonicity, the long free paths of sound waves, any electrons' heat and a film's interfaces are left out.", "known_error": "It usually reads low, and it failed its check on films. For about 55 bulk oxide glasses at room temperature, it gave a median 0.8 of the measured value, and 0.65 to 1.1 for eight in ten. About a quarter of those were measured as diffusivities, which we multiplied by our own heat capacities. For 19 oxide and nitride films the median was 0.8 too, but that range was 0.5 to 1.6, and it predicted the changes between one laboratory's films no better than assuming none. In–Zn and In–Ga–Zn oxides read 0.45 to 0.75, and no oxide of Hf or Zr could be checked. Other temperatures are nearly unchecked, and the cold values can be much lower still, as Si₃N₄'s was at 100 K.", "at_300_k_w_per_m_k": 0.803, "along_x_y_and_z_at_300_k_w_per_m_k": [0.769, 0.826, 0.813], "by_temperature_w_per_m_k": {"100 K": 0.469, "150 K": 0.606, "200 K": 0.699, "250 K": 0.761, "300 K": 0.803, "400 K": 0.853, "500 K": 0.879, "600 K": 0.894}}, "dielectric_response": {"method": "Perturbation theory in r²SCAN+rVV10 by our DFT code, on a shifted 2×2×2 mesh, with the ions' part from the harmonic modes at Γ. One soft mode can dominate that part in a cell.", "known_error": "These weren't themselves checked against measurements. In 356 oxide cells both constants were a median 2% above those of a method in VASP, whose static constant erred by about 25% against measured oxides. That one was 1.6 to 1.8 times too high for five of nine films with much La or Zr, and only 0.4 to 0.6 of the four highest measured constants, those of Nb₂O₅, SrTa₂O₆, LaLuO₃ and a bismuth borate.", "electronic_dielectric_constant": 4.52, "static_dielectric_constant": 13.0, "mean_born_charges_e": {"In": 3.19, "O": -2.12, "Zn": 2.11}}, "notes_on_the_results": {"remarks": ["1 of the 6 melts showed Bragg peaks at first, and ended amorphous only when cooled again, faster."]}, "run_times": ["r²SCAN+rVV10 relaxation, perturbation theory with a field and Allen–Feldman sums in our DFT code (97 atoms): 739 s on 16 vCPUs (AMD EPYC)."]}